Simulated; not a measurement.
{"step": "NH2* + O* → NH* + OH*", "face": "θ-CuAl₂(001)", "about": "Part of a network of reactions for the thermal atomic layer deposition of CuAl2 on itself. The slab was cut from the crystal at rev-vdW-DF2's lattice (a = 6.044, c = 4.870 Å), and is 7.1 Å thick, with its lowest 55% of atoms held and Al outermost. In rev-vdW-DF2 it had the lowest surface energy of 29 endings of 9 low-index faces that aren't polar, each in its smallest cell, at chemical potentials midway between those of the film's equilibria with its two neighbouring solids. In rev-vdW-DF2's tests of this slab with Cl, CO and an adatom, a finer k-mesh than the energies' moved an energy of adsorption by up to 0.07 eV (5.8%), a wider cell (where the site was the same) by 0.02 eV (1.8%), and more held layers by 0.10 eV (8.0%), where the percentages are of those energies' mean size. The film is taken to be this form of the crystal, though it may grow in another, or be amorphous.", "method": "Plane-wave PAW DFT in our DFT code. rev-vdW-DF2 made the structures and vibrations, from starts that learned potentials proposed, and r²SCAN+rVV10, optB88-vdW and RPBE are single points on those structures. optB88-vdW is close kin to rev-vdW-DF2, so their agreement shows little, and RPBE has no dispersion, so it binds large fragments too weakly. A star marks what is adsorbed. Each fragment is alone in its cell on a clean face, where a film that grows is crowded and rough. Energies are electronic, with no zero-point energy unless they say so. The slab is Al64Cu24, with its lowest 48 atoms held, in a cell of 1.46 nm² by 22.5 Å, with a dipole correction. Its k-mesh is 3×3 for structures and 3×3 for energies, which are extrapolated from a Gaussian smearing of 0.2 eV. Each energy had a search for lower electronic states. rev-vdW-DF2's also tested for a magnet, and the other methods have spin only where it found one. Wavenumbers are with the slab held still, so by the reduced mass the stretch of a bond to one of its atoms is too low, by up to about half where that atom is much the lighter. Reactants and products are each at their lowest found, and apart, from runs that aren't among those timed here. Atoms count as bonded within 1.22 times the sum of their covalent radii plus 0.1 Å, and hollows of different stacking aren't told apart.", "search": "The learned potential PET-MAD began 18 scans and 40 guesses with the bonds half made, and refined the lowest, which it also tried at 24 other places. Another learned potential climbed from 32 copies of the lowest tops. DFT tried 1 of the lowest paths, and a lower one may exist. Moves between sites and conformers are taken to be faster than the step. One calculator jumped between all these structures, which is the likely cause of any warning on its trajectory's energy.", "known_errors": ["Against 15 barriers of small molecules on Ru, Rh, Ir and NiAl, derived from measurements (three are those of functionals that match molecular beams, one of them RPBE), the mean absolute error was 0.41 eV (46% of the mean size) in rev-vdW-DF2, 0.50 (55%) in r²SCAN+rVV10, 0.35 (39%) in optB88-vdW and 0.16 (18%) in RPBE. On average rev-vdW-DF2 put the 7 from the gas 0.56 eV (77%) too low, the 5 splittings on the surface 0.29 eV (31%) too low and the 3 recombinations 0.28 eV (22%) too high. In rev-vdW-DF2, 29 differences between them of over 0.2 eV (0.87 on average) were 58% off, and 86% had the right sign. So rev-vdW-DF2 missed our pass mark (0.2 eV and 25%, with differences under 50% off and 85% right in sign). RPBE met it. Trends between faces are barely tested. No measured case had a halogen, a precursor or a large ligand, or was on Mo or a silicide.", "A random 162 steps were searched again on PET-MAD alone, about three times as hard and from another seed. In rev-vdW-DF2 its top was over 0.1 eV lower (about 14% of a typical barrier) in 24, and that much higher in 11. Only 10 of the lower ones were converged saddles that lead to the products, and those were at most 0.5 eV lower.", "As a test of the program alone, VASP made r²SCAN+rVV10 single points on the same structures for 1099 steps of smaller fragments without spin. Its barriers differed from our DFT code's by a mean 0.004 eV (0.6% of their mean size), and by at most 0.03."], "outcome": "The top is a saddle that was converged on DFT's forces, with a negative curvature along its mode. DFT relaxations from its two sides gave the structures before and after it. Those could stop at 0.05 eV/Å, so either may be a shelf and no true minimum.", "top_above_the_reactants_eV": {"rev-vdW-DF2": 1.3, "r²SCAN+rVV10": 1.59, "optB88-vdW": 1.27, "RPBE": 1.25, "range": "0.34 eV, 25% of their mean size (0.32 eV without RPBE)"}, "reaction_energy_eV": {"rev-vdW-DF2": 0.54, "r²SCAN+rVV10": 0.54, "optB88-vdW": 0.56, "RPBE": 0.52, "range": "0.04 eV, 7% of their mean size (0.02 eV without RPBE)", "signs": "agree"}, "rates": {"about": "By transition-state theory, at kT/h over the highest in free energy of the top and the two sides, with no tunnelling, diffusion or count of equivalent paths. Where two fragments meet, a constant is per site, and is to be multiplied by both coverages. The adsorbate's atoms vibrate harmonically on a rigid slab, with imaginary modes and those under 50 cm⁻¹ raised to that, which understates the entropy of what is loosely bound.", "°C": [200, 300, 400], "forward": {"rev-vdW-DF2_zero_point_change_to_the_top_eV": -0.06, "rev-vdW-DF2_prefactor_over_the_top_at_300_°C_per_s": "6.7e+12", "log10_rate_constant_per_s": {"rev-vdW-DF2": [-0.5, 1.9, 3.5], "r²SCAN+rVV10": [-3.5, -0.6, 1.4], "optB88-vdW": [-0.1, 2.2, 3.8], "RPBE": [0.1, 2.3, 3.9], "range": [3.6, 2.9, 2.5], "range_without_RPBE": [3.4, 2.8, 2.4]}}, "backward": {"rev-vdW-DF2_zero_point_change_to_the_top_eV": -0.02, "rev-vdW-DF2_prefactor_over_the_top_at_300_°C_per_s": "4.5e+12", "log10_rate_constant_per_s": {"rev-vdW-DF2": [4.7, 6.1, 7.1], "r²SCAN+rVV10": [1.7, 3.6, 5.0], "optB88-vdW": [5.3, 6.6, 7.5], "RPBE": [5.1, 6.4, 7.3], "range": [3.6, 3.0, 2.5], "range_without_RPBE": [3.6, 3.0, 2.5]}}}, "in_rev-vdW-DF2": {"apart": {"NH2*": "N to 2 Al", "O*": "O to 3 Al", "NH*": "N to 3 Al", "OH*": "O to 2 Al"}, "along_the_path": {"before": {"eV_against_the_top_on_the_structures_mesh": -1.18, "parting_N1–H2_Å": 1.03, "forming_H2–O4_Å": 2.54, "bonded": "N to 2 Al; O to 3 Al"}, "top": {"eV_against_the_top_on_the_structures_mesh": 0.0, "parting_N1–H2_Å": 1.94, "forming_H2–O4_Å": 0.99, "bonded": "N to 2 Al; O to 2 Al"}, "after": {"eV_against_the_top_on_the_structures_mesh": -0.5, "parting_N1–H2_Å": 2.71, "forming_H2–O4_Å": 0.98, "bonded": "N to 3 Al; O to 2 Al"}}, "at_the_top": {"bonds_to_the_slab_Å": {"N1–Al(s)": [1.87, 1.9], "O4–Al(s)": [1.89, 1.92]}, "own_bonds_Å": {"N1–H3": 1.03, "H2–O4": 0.99}, "bader_charge_e": -2.5, "bader_charges_e": {"N1": -1.89, "H2": 0.57, "H3": 0.34, "O4": -1.53}, "work_function_eV": {"clean": 4.06, "with_it": 3.88}, "largest_move_of_a_slab_atom_Å": 0.7, "wavenumbers_cm-1": "86 247 326 403 426 478 506 658 821 943 3312 3371", "structure_Å": "N1 0.00 0.00 1.43; H2 -0.66 1.76 1.88; H3 0.00 -0.16 2.44; O4 -0.61 2.65 1.45; Al(s) -1.47 -0.32 0.31; Al(s) 1.41 -0.71 0.36; Al(s) -2.03 3.16 0.27; Al(s) 0.76 2.37 0.17"}}, "doubts": ["Some of these results are doubtful; see the notes after them."], "notes_on_the_results": {"doubts": ["On a rigid slab the saddle has no imaginary mode, so its lowest one is left out of the rates."]}, "run_times": ["a search for a fragment's poses with the learned potential PET-MAD (91 atoms): 140 s on 16 vCPUs (AMD EPYC).", "a search for a step's saddles with the learned potential PET-MAD (92 atoms): 654 s on 16 vCPUs (AMD EPYC).", "rev-vdW-DF2 search for a saddle and its ends in our DFT code, with the learned potential PET-MAD choosing the steps (92 atoms): 797 s on 16 vCPUs (AMD EPYC).", "rev-vdW-DF2 relaxation of a slab in our DFT code (88 atoms): 45 s on 16 vCPUs (AMD EPYC).", "rev-vdW-DF2 single point on a slab in our DFT code, with a search for lower electronic states, 3 runs (88 to 92 atoms): 23 to 298 s each on 16 vCPUs (AMD EPYC).", "r²SCAN+rVV10 single point on a slab in our DFT code, with a search for lower electronic states, 2 runs (88 to 92 atoms): 96 to 166 s each on 16 vCPUs (AMD EPYC).", "optB88-vdW single point on a slab in our DFT code, with a search for lower electronic states, 2 runs (88 to 92 atoms): 29 to 72 s each on 16 vCPUs (AMD EPYC).", "RPBE single point on a slab in our DFT code, with a search for lower electronic states, 2 runs (88 to 92 atoms): 28 to 46 s each on 16 vCPUs (AMD EPYC).", "searches for saddles and their ends with a learned potential, and not DFT (92 atoms): 25 s on one shared H100.", "rev-vdW-DF2 force constants of an adsorbate by finite differences in our DFT code (92 atoms): 487 s on 16 vCPUs (AMD EPYC)."]}